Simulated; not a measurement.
{"formula": "Li2Co(CO3)2·4H2O", "space_group": "C2/c", "property": "refractive index and optical absorption", "method": {"name": "r²SCAN+U+rVV10 by independent particles, moved to HSE06's gap, without excitons, local fields, phonons or spin–orbit coupling", "program": "dft", "known_error": "We have no test on magnets, and in our tests on 54 other crystals with direct gaps over 1.2 eV, it missed the refractive index measured below the gap by 3% on average."}, "notes": ["In a magnet one shift for all transitions is crude, and those within an ion's own shell, which colour many such crystals, are missing.", "The onsets share the error of HSE06's gap. In our tests on 44 magnetic insulators of 3d metals, HSE06 missed the measured gap, mostly an edge of absorption, by 0.7 eV on average, and was usually too wide.", "The remaining notes are on the crystal's structure and ground state.", "In our tests on oxides, the gap in r²SCAN with a U missed measured ones by 0.5 eV on average, and was about as often too wide as too narrow.", "r²SCAN+U+rVV10 can choose the wrong magnetic order, or give one to a crystal that really has none."], "caution": "Some of these results are doubtful; see the notes after them.", "values": {"refractive_index_at_long_wavelengths": 1.58, "electronic_permittivity": 2.49, "refractive_index_at_589_nm": 1.59, "refractive_index_at_589_nm_by_polarisation": {"along b": 1.53, "at 37° from a": 1.59, "at 24° from c": 1.65}, "birefringence_at_long_wavelengths": 0.107, "birefringence_at_589_nm": 0.112, "abbe_number": 62, "onset_of_direct_absorption_at_1_per_μm_eV": 5.27, "onset_above_band_gap_eV": 0.13, "onset_of_direct_absorption_at_10_per_μm_eV": 6.85, "direct_absorption_at_589_nm_per_μm": 0, "efficiency_of_an_ideal_solar_cell_0.5_μm_thick_by_direct_absorption_percent": 0.0}, "structure": {"cell": {"a": 8.457, "b": 6.553, "c": 14.097, "beta": 103.74}, "sites": [["Li", "8f", 0.0752, 0.1722, 0.4568], ["Co", "4e", 0, 0.447, 0.25], ["H", "8f", 0.0588, 0.1848, 0.8874], ["H", "8f", 0.1267, 0.1661, 0.6319], ["H", "8f", 0.1603, 0.4693, 0.0509], ["H", "8f", 0.1938, 0.4597, 0.9459], ["C", "8f", 0.2146, 0.2332, 0.2021], ["O", "8f", 0.0257, 0.1165, 0.5876], ["O", "8f", 0.0991, 0.3271, 0.1401], ["O", "8f", 0.1668, 0.3478, 0.8273], ["O", "8f", 0.2, 0.451, 0.5022], ["O", "8f", 0.2055, 0.229, 0.2908]], "relaxed_in": "r²SCAN+U+rVV10 (U = 2.3 eV on Co)", "starting_structure": "a calculated one from the Materials Project"}, "ground_state": {"method": "r²SCAN+U+rVV10", "program": "dft", "energy_above_hull_meV_per_atom": 9, "magnetic_order": "antiferromagnetic"}, "notes_on_the_results": {"notes": ["Every transition is moved up by 1.21 eV, which makes the least direct gap 5.14 eV, as in HSE06. That is also its band gap.", "The transition across r²SCAN+U+rVV10's least direct gap is forbidden or nearly so: its Kane energy 2|p|²/m is under 0.01 eV. The first transition at that point whose mean Kane energy is 1 eV or more lies 2.13 eV higher.", "Some polarisation reaches 1 per μm at 5.17 eV, but from 5.59 to 5.82 eV none does, and only at 6.11 eV do they all. The first polarisation lies at 31° from a and the last at 40° from c, 85° apart. In between, the strongest absorption falls back to 0.00 per μm, at 5.74 eV.", "Up to 12 eV, the mean ε₂, smoothed by 0.1 eV, has peaks of 0.32 at 6.2 eV, 0.54 at 6.9 eV, 0.92 at 7.3 eV and 3.6 at 9.0 eV.", "A weaker band lies below the main absorption, and the onset at 1 per μm may be either's."]}, "run_times": {"this_property": ["HSE06 single point with band energies (92 atoms, 9 k-points, bands at 9 k-points, spin-polarised): 1.7 min on 32 vCPUs (Intel Xeon).", "r²SCAN+U+rVV10 single point with independent-particle optics (92 atoms, 60 k-points, 417 bands, k·p interpolation between the k-points, spin-polarised): 9.3 min on 16 vCPUs (Intel Xeon).", "r²SCAN+U+rVV10 single point with independent-particle optics (92 atoms, 60 k-points, 1 k-point for the optics, 151 empty bands, spin-polarised): 3.9 min on 16 vCPUs (Intel Xeon).", "Together these used 4.4 vCPU-hours."]}}